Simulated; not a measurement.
{"title": "A matched pair for the selective deposition of Al₂O₃: AlCl₃, with aniline as the inhibitor, on Ru(0001) and on SiO₂", "precursor": "AlCl₃ [aluminium trichloride]", "inhibitor": "aniline", "co-reactant": "H₂O [water]", "series": ["Selective deposition: AlCl₃ [aluminium trichloride], after aniline, on two surfaces. The first is each member in turn, and the second is amorphous SiO₂ with 4.1 OH per nm²", "Selective deposition: each precursor, after aniline, on two surfaces. The first is bare Ru(0001), and the second is amorphous SiO₂ with 4.1 OH per nm²"], "method": "Plane-wave PAW DFT, on periodic slabs. Learned potentials quenched any glass and proposed the poses and paths, and r²SCAN+rVV10 refined the lowest, so it gives the structures, bond lengths and charges. The other functionals' energies are single points on those structures, with hybrids only where the slab has a gap. A lower pose or path may exist, and only a few sorts of first reaction were searched. On a layer those were up to three sorts at what is left of the surface, and one attack on the inhibitor.", "known_errors": "Such calculations failed our test of whether they predict a measured selectivity. A kinetic rule, which we fixed beforehand, turned their energies into a call of growth on one surface, on the other, or with no selectivity. It was right for 22 of 50 published cases (44%), where always saying “no selectivity” is right for 25. Of the 25 selective cases it got 6 and had 3 backwards, and it called 9 of the other 25 selective. Where all the functionals agreed it was right for 19 of 38. On 24 further cases it got 11, as does that same guess. This tests the slabs, the energies and that rule together, and says nothing of any one energy's accuracy. The simpler comparisons of rates that are given here weren't tested themselves, and neither they nor the methods' agreement should be read as a forecast of whether or where a film grows. Each surface is one small, ideal patch, which is taken to stay as it is. A rate is that of the most reactive site that was found, however scarce, so a face with few such sites can seem as reactive as one with many. Steps, grain boundaries, dirt, later reactions, the precursor's decomposition in the gas and the growth of nuclei are left out, so a ratio of first steps' rates isn't a film's selectivity. This method's transition states missed our check against measurements: r²SCAN+rVV10 put 18 of 19, mostly of small molecules on silicon and metals, lower against the gas than experiments do, and was off by 0.38 eV on average (76% of their mean size, or 3.7 decades in a rate at 250 °C), and rev-vdW-DF2 by 0.30 eV (59%). A second check judged r²SCAN+rVV10's mean errors by pass marks that we fixed beforehand. Its measurements are mostly of small molecules, and its desorptions mostly of weakly bound ones, near 200 K. The 55 free-energy barriers to desorption from metals were 22% off, mostly too high, which passes, but is no better than guessing one value for all (rev-vdW-DF2 was 30% off, mostly too low, and misses). Without Au and Ag r²SCAN+rVV10's error is 32%, which would miss. The 31 on bare oxides and graphite were 18% off, which passes (rev-vdW-DF2 was 29% off, and misses). The 20 prefactors of desorption were 1.5 decades off, mostly too high, which only just passes, but is no better than guessing one value for all. The 16 free-energy barriers to a first reaction on metals were 26% off, mostly too low, which misses (rev-vdW-DF2 was 26% off, mostly too low, and misses). The 14 free-energy barriers to a layer's decomposition on metals were 51% off, mostly too high, which misses, and is no better than guessing one value for all (rev-vdW-DF2 was 50% off, and misses). The worst was four times too high, in a perfect layer that left its fragments no free site, and 3 more layers gave no value. The 10 chances that a precursor reacts at a collision were 4.2 decades off, too high in 8, which misses, and is no better than guessing one value for all (rev-vdW-DF2 was 4.0 decades off, too high in 8, and misses). About half of those references are our estimates from the dose that saturates a face, whereas the calculation is for its best site. The 12 chances that H₂ or CH₄ reacts at a collision with a metal were 1.6 decades off, too high in 12, which passes (rev-vdW-DF2 was 1.0 decades off, too high in 10, and passes). The 43 full layers' densities were 27% off, which misses. On metals the outcome was right for 42 of 43 molecules that react on heating, and 18 of 27 that leave whole, which misses. Another 5 of its slowest cases hadn't ended. No rate was checked for a precursor of Mo, Ru or Hf, on a native oxide, or for any precursor on a layer. The SiO₂ slab isn't in its lowest form. The values here count from the slab as it was prepared, unless they say otherwise.", "definitions": "Energies are electronic ones, in eV, with no zero-point term. A binding energy, a top and a reaction energy count from the surface and the molecule apart, and are negative where they lie lower. A reaction's top is its highest saddle, or what stands in for one, and its products may lie higher still. Its barrier is that top above the whole molecule's bound state, as it's given. No barrier was searched between that state and the gas or a path's start, so the desorption barrier is taken as the binding's size. A reaction's values are those of the site where its path was followed, and its product may lie lower at another. A table of the fastest reaction's rates takes each method's own fastest at each temperature. But on a layer each reaction's way in from the gas was followed too, and gives the top where it's the harder step. A layer's loss counts from the intact layer, with any co-reactant apart. It's that of one of the better-held molecules, so a weaker one may go sooner, and the last ones later. A method that has no value for it is given r²SCAN+rVV10's in the fates. Those and the uptakes are a freshly dosed layer's, before any co-reactant. A star marks what is bound to the surface, and ·H a molecule or ligand that has taken up a hydrogen.", "rates": {"about": "Rates are by transition-state theory, from each named method's energies on r²SCAN+rVV10's structures, with a value for each temperature. The spread is the range of the methods' logarithms. rev-vdW-DF2 and optB88-vdW are close kin, so their agreement shows little. Gases are ideal, with their translation, rigid rotation, symmetry number and spin. Calculated vibrations are r²SCAN+rVV10's harmonic ones, of the whole molecule and of the surface's light atoms that it engages. A small imaginary one counts as real, and any under 50 cm⁻¹ is raised to that. Vibrations from the clean face are r²SCAN+rVV10's harmonic ones for the same sort of state without the inhibitor, so they leave out any entropy that crowding takes. Estimated vibrations come from a rule of ours, which turns a gas's rigid motions into soft vibrations and is fitted to calculated ones, so their prefactors are only typical ones. On 919 calculated states, most of them outside that fit, it misses the free energy's thermal part by 12% on average (about 13-fold in a rate at 280 °C), and by far more with bulky ligands, so it's shifted to match a like calculated state where there is one. Every site is taken to cover 0.2 nm², to match the calculated one, to ignore its neighbours and to trap each molecule that strikes it while it's empty. Desorption follows from that by detailed balance. “At once” marks a constant over kT/h, about 10¹³ s⁻¹, where this theory fails and no spread is given. A reaction's rate is how fast an unreacted site is converted for good, if that were its only reaction. A product can fall back until its by-product leaves, or until a further step uses it up, which is assumed to take a second. Only the time that a site spends unreacted is counted, so a rate can exceed that step's. A reaction with no barrier, whose product lies below the bound molecule, is taken straight from the gas, with no wait as that molecule, so its rate is an upper limit. A layer's group that leaves as a molecule counts as lost only once it's in the gas. An H atom that splits off an arriving molecule on a metal is assumed not to return. The rate includes the wait for a molecule, so it can't exceed the collisions, and methods that all reach that limit may still differ on the barrier. Tunnelling, other conformers and a weakly bound molecule's free gliding are left out, so the spread isn't the whole error. These are single steps on an ideal face, and not rates of growth.", "celsius": [150, 250, 350], "pressures_Pa": {"precursor": 10, "inhibitor": 100, "co-reactant": 100}}, "surfaces": {"Ru(0001)": {"is": "bare Ru(0001)", "work_function_eV": {"r²SCAN+rVV10": 5.15}}, "SiO₂": {"is": "amorphous SiO₂ with 4.1 OH per nm²", "note": "This is one patch of 1.5 nm² of one glass, whose sites differ from each other and from other patches'. It has strained small rings, and hollows about 5 Å deep.", "its_form_here": "These are the values of another form of the surface, 0.02 eV below the prepared one in r²SCAN+rVV10, to which it relaxed once a molecule was taken off.", "slab's_band_edges_from_the_vacuum_eV": {"r²SCAN+rVV10": {"highest_filled": -7.92, "lowest_empty": -1.73}, "HSE06-D3(BJ)": {"highest_filled": -8.86, "lowest_empty": -1.54}}}}, "precursor_on_the_clean_surfaces": {"Ru(0001)": {"cell": "1.01 nm², 64 atoms before the gas, 3×3 k-points and 510 eV", "whole_molecule": {"held_by": "3 bonds between its Al and the face's Ru and 2 bonds between its Cl and the face's Ru", "shortest_distances_Å": {"its Al to the face's Ru": 2.49, "its Cl to the face's Ru": 2.46}, "its_most_stretched_bond": "Al–Cl, by 10%", "bader_charge_of_the_bound_molecule_e": 0.07, "binding_energy_eV": {"r²SCAN+rVV10": -2.65, "rev-vdW-DF2": -2.29, "optB88-vdW": -2.25, "spread": "0.40 eV (15%)"}, "vibrations": "calculated", "desorption": {"log10_prefactor_per_second_at_250_C": 16.5, "log10_rate_constant_per_second": {"r²SCAN+rVV10": [-13.8, -8.0, -4.1], "rev-vdW-DF2": [-9.6, -4.6, -1.2], "optB88-vdW": [-9.2, -4.3, -0.9], "spread": [4.6, 3.7, 3.2]}}}, "fastest_reaction_by_r²SCAN+rVV10_at_250_C": {"equation": "AlCl₃ → AlCl₂* + Cl*", "doubts": ["Some of these results are doubtful; see the notes after them."], "sort": "scission of its Al–Cl bond", "lengths_at_its_top_Å": {"Al–Cl, parting": 2.46}, "bader_charge_of_the_gas's_atoms_at_its_end_e": 0.11, "barrier_eV": {"r²SCAN+rVV10": 0.03, "rev-vdW-DF2": 0.03, "optB88-vdW": 0.05, "spread": "0.02 eV"}, "top_eV": {"r²SCAN+rVV10": -2.62, "rev-vdW-DF2": -2.26, "optB88-vdW": -2.21, "spread": "0.41 eV (16%)"}, "reaction_energy_eV": {"r²SCAN+rVV10": -2.92, "rev-vdW-DF2": -2.56, "optB88-vdW": -2.46, "spread": "0.46 eV (16%)"}, "vibrations": "calculated", "log10_prefactor_per_second_at_250_C": 12.5, "notes_on_the_results": {"doubts": ["By r²SCAN+rVV10 at 250 °C its product mostly falls back, so its rate rests on the assumed further step, and would be higher if that is quicker, as when its parts move apart on the metal or one of them desorbs."]}}, "log10_rate_of_the_fastest_reaction_per_site_per_second": {"r²SCAN+rVV10": [3.1, 2.5, 2.1], "rev-vdW-DF2": [3.2, 2.6, 2.2], "optB88-vdW": [2.3, 1.9, 1.6], "spread": [0.9, 0.7, 0.6]}}, "SiO₂": {"cell": "1.45 nm², 101 atoms before the gas, 1×1 k-points and 540 eV", "whole_molecule": {"held_by": "1 bond between its Al and the face's O and 1 hydrogen bond between its Cl and the face's H", "shortest_distances_Å": {"its Al to the face's O": 1.85, "its Cl to the face's H": 2.28}, "its_most_stretched_bond": "Al–Cl, by 4%", "bader_charge_of_the_bound_molecule_e": 0.02, "binding_energy_eV": {"r²SCAN+rVV10": -1.88, "rev-vdW-DF2": -1.67, "optB88-vdW": -1.81, "HSE06-D3(BJ)": -1.91, "ωB97M-V": -1.79, "spread": "0.24 eV (13%)"}, "vibrations": "calculated", "desorption": {"log10_prefactor_per_second_at_250_C": 17.2, "log10_rate_constant_per_second": {"r²SCAN+rVV10": [-4.3, -0.2, 2.6], "rev-vdW-DF2": [-1.8, 1.8, 4.3], "optB88-vdW": [-3.5, 0.5, 3.1], "HSE06-D3(BJ)": [-4.7, -0.5, 2.3], "ωB97M-V": [-3.3, 0.7, 3.3], "spread": [2.9, 2.3, 2.0]}}}, "fastest_reaction_by_r²SCAN+rVV10_at_250_C": {"equation": "O–H* + AlCl₃ → O–AlCl₂* + HCl", "sort": "exchange of its Cl with the face's O–H", "lengths_at_its_top_Å": {"O–H, parting": 1.37, "H–Cl, forming": 1.43, "Al–O, forming": 1.78}, "barrier_eV": {"r²SCAN+rVV10": 0.68, "rev-vdW-DF2": 0.69, "optB88-vdW": 0.73, "HSE06-D3(BJ)": 0.77, "ωB97M-V": 0.75, "spread": "0.09 eV (13%)"}, "top_eV": {"r²SCAN+rVV10": -1.2, "rev-vdW-DF2": -0.98, "optB88-vdW": -1.09, "HSE06-D3(BJ)": -1.14, "ωB97M-V": -1.04, "spread": "0.22 eV (18%)"}, "reaction_energy_with_the_by_product_in_the_gas_eV": {"r²SCAN+rVV10": -0.86, "rev-vdW-DF2": -0.7, "optB88-vdW": -0.81, "HSE06-D3(BJ)": -0.85, "ωB97M-V": -0.87, "spread": "0.17 eV (20%)"}, "the_same_with_the_product_settled_to_a_lower_form_which_the_rates_do_not_use_eV": {"r²SCAN+rVV10": -1.38, "rev-vdW-DF2": -1.22, "optB88-vdW": -1.32, "HSE06-D3(BJ)": -1.36, "ωB97M-V": -1.35, "spread": "0.16 eV (12%)"}, "desorption_barrier_of_the_by_product_eV": {"r²SCAN+rVV10": 0.35, "rev-vdW-DF2": 0.29, "optB88-vdW": 0.31, "HSE06-D3(BJ)": 0.31, "ωB97M-V": 0.27, "spread": "0.08 eV (23%)"}, "vibrations": "calculated", "log10_prefactor_per_second_at_250_C": 11.8}, "log10_rate_of_the_fastest_reaction_per_site_per_second": {"r²SCAN+rVV10": [4.1, 4.3, 4.3], "rev-vdW-DF2": [4.2, 4.3, 4.3], "optB88-vdW": [4.0, 4.3, 4.3], "HSE06-D3(BJ)": [3.6, 4.3, 4.3], "ωB97M-V": [3.9, 4.3, 4.3], "spread": [0.6, 0.0, 0.0]}}}, "inhibitor_on_the_clean_surfaces": {"Ru(0001)": {"cell": "1.01 nm², 64 atoms before the gas, 3×3 k-points and 510 eV", "whole_molecule": {"held_by": "3 bonds between its C and the face's Ru and 1 bond between its N and the face's Ru", "shortest_distances_Å": {"its C to the face's Ru": 2.15, "its N to the face's Ru": 2.21}, "its_most_stretched_bond": "C–C, by 4%", "bader_charge_of_the_bound_molecule_e": -0.29, "binding_energy_eV": {"r²SCAN+rVV10": -3.48, "rev-vdW-DF2": -3.03, "optB88-vdW": -2.75, "spread": "0.73 eV (21%)"}, "vibrations": "calculated", "desorption": {"log10_prefactor_per_second_at_250_C": 19.0, "log10_rate_constant_per_second": {"r²SCAN+rVV10": [-22.2, -14.3, -8.9], "rev-vdW-DF2": [-16.8, -10.0, -5.3], "optB88-vdW": [-13.5, -7.2, -3.0], "spread": [8.7, 7.1, 5.9]}}}, "fastest_reaction_by_r²SCAN+rVV10_at_250_C": {"equation": "aniline → NHPh* + H*, by N–H scission", "doubts": ["Some of these results are doubtful; see the notes after them."], "sort": "scission of its N–H bond", "lengths_at_its_top_Å": {"N–H, parting": 1.45}, "bader_charge_of_the_gas's_atoms_at_its_end_e": -1.01, "barrier_eV": {"r²SCAN+rVV10": 0.95, "rev-vdW-DF2": 0.91, "optB88-vdW": 0.94, "spread": "0.04 eV (4%)"}, "reaction_energy_eV": {"r²SCAN+rVV10": -3.47, "rev-vdW-DF2": -3.03, "optB88-vdW": -2.73, "spread": "0.74 eV (21%)"}, "vibrations": "calculated and estimated", "log10_prefactor_per_second_at_250_C": 13.3, "notes_on_the_results": {"doubts": ["By r²SCAN+rVV10 at 250 °C its H could return within a second, so its rate holds only if that H is carried off.", "Its reaction energy is that of a lower form of the product, to which no way was calculated."]}}, "log10_rate_of_the_fastest_reaction_per_site_per_second": {"r²SCAN+rVV10": [4.1, 5.3, 5.3], "rev-vdW-DF2": [4.6, 5.3, 5.3], "optB88-vdW": [4.2, 5.3, 5.3], "spread": [0.5, 0.0, 0.0]}, "other_reactions": [{"equation": "aniline → C₆H₆N* + H*, by C–H scission", "r²SCAN+rVV10": {"reaction_energy_eV": -3.14}}]}, "SiO₂": {"cell": "1.45 nm², 101 atoms before the gas, 1×1 k-points and 540 eV", "whole_molecule": {"held_by": "1 hydrogen bond between its N and the face's H", "shortest_distances_Å": {"its N to the face's H": 1.73}, "bader_charge_of_the_bound_molecule_e": 0.11, "binding_energy_eV": {"r²SCAN+rVV10": -1.13, "rev-vdW-DF2": -1.03, "optB88-vdW": -1.3, "HSE06-D3(BJ)": -1.16, "ωB97M-V": -1.17, "spread": "0.27 eV (24%)"}, "vibrations": "calculated", "desorption": {"log10_prefactor_per_second_at_250_C": 17.4, "log10_rate_constant_per_second": {"r²SCAN+rVV10": [5.1, 7.5, 9.0], "rev-vdW-DF2": [6.3, 8.5, 9.9], "optB88-vdW": [3.1, 5.8, 7.7], "HSE06-D3(BJ)": [4.7, 7.2, 8.8], "ωB97M-V": [4.7, 7.1, 8.7], "spread": [3.2, 2.7, 2.2]}}}, "fastest_reaction_by_r²SCAN+rVV10_at_250_C": {"equation": "OH* + aniline → NHPh* + H₂O", "doubts": ["Some of these results are doubtful; see the notes after them."], "sort": "condensation of its N–H with the face's O–H group", "lengths_at_its_top_Å": {"N–H, parting": 1.34, "O–H, parting": 1.34, "Si–N, forming": 1.85, "H–O, forming": 1.18}, "barrier_eV": {"r²SCAN+rVV10": 1.66, "rev-vdW-DF2": 1.54, "optB88-vdW": 1.68, "HSE06-D3(BJ)": 1.67, "ωB97M-V": 1.8, "spread": "0.26 eV (16%)"}, "desorption_barrier_of_the_by_product_eV": {"r²SCAN+rVV10": 0.5, "rev-vdW-DF2": 0.38, "optB88-vdW": 0.46, "HSE06-D3(BJ)": 0.39, "ωB97M-V": 0.47, "spread": "0.12 eV (24%)"}, "vibrations": "calculated", "log10_prefactor_per_second_at_250_C": 11.8, "notes_on_the_results": {"doubts": ["An approximate top stands in for its transition state, so its rate is rough.", "Its top is a saddle that a separate search of ours found, and wasn't converged again here."]}}, "log10_rate_of_the_fastest_reaction_per_site_per_second": {"r²SCAN+rVV10": [-6.4, -4.9, -4.1], "rev-vdW-DF2": [-5.8, -4.7, -4.0], "optB88-vdW": [-6.5, -3.6, -3.0], "HSE06-D3(BJ)": [-6.5, -4.7, -4.0], "ωB97M-V": [-8.1, -5.9, -5.0], "spread": [2.3, 2.3, 2.0]}, "other_reactions": [{"equation": "aniline → NHPh* + H*, by N–H scission, opening one of the face's Si–O bonds", "r²SCAN+rVV10": {"reaction_energy_eV": -0.46}, "notes_on_the_results": {"doubts": ["At 250 °C its product mostly falls back."]}}]}}, "inhibitor_layers": {"Ru(0001)": {"form": "a layer of C₆H₆N from aniline, held by N–Ru and C–Ru bonds (aniline → C₆H₆N* + ½ H₂)", "molecules_in_the_cell": 3, "molecules_per_nm2": 1.9, "height_Å": 2.6, "bonds_to_the_face": {"N–Ru": {"for_each_molecule": 1.0, "mean_Å": 2.14}, "C–Ru": {"for_each_molecule": 4.7, "mean_Å": 2.28}}, "share_of_the_face_hidden_from_above": 0.74, "widest_opening_from_above_Å": 3.6, "widest_opening_with_one_missing_Å": 6.8, "energy_of_adding_the_first_eV": {"r²SCAN+rVV10": -2.85, "rev-vdW-DF2": -2.47, "optB88-vdW": -2.26, "spread": "0.59 eV (21%)"}, "loss_by_H₂O": {"equation": "C₆H₆N* + H₂O → aniline + OH*", "doubts": ["Some of these results are doubtful; see the notes after them."], "top_eV": {"rev-vdW-DF2": -0.77, "optB88-vdW": -0.76}, "note": "In r²SCAN+rVV10 its top is crossed far faster than this, and the rate is set by the escape of what leaves.", "reaction_energy_with_the_by_product_adsorbed_eV": {"rev-vdW-DF2": -0.86, "optB88-vdW": -0.87}, "reaction_energy_with_the_by_product_in_the_gas_eV": {"r²SCAN+rVV10": 2.12, "rev-vdW-DF2": 1.84, "optB88-vdW": 1.59, "spread": "0.53 eV (25%)"}, "the_same_with_the_product_settled_to_a_lower_form_which_the_rates_do_not_use_eV": {"r²SCAN+rVV10": 1.93, "rev-vdW-DF2": 1.71, "optB88-vdW": 1.5, "spread": "0.43 eV (22%)"}, "vibrations": "calculated", "notes_on_the_results": {"doubts": ["The layer is crowded, in that its weakest molecule gains 0.5 eV less than a lone one in r²SCAN+rVV10. Any one molecule's loss can relieve that, so a fast loss may only thin the layer."]}}}, "SiO₂": {"form": "a layer of C₆H₆N from aniline, held by N–Si bonds, in place of some of the face's OH (aniline + OH* → C₆H₆N* + H₂O)", "molecules_in_the_cell": 5, "molecules_per_nm2": 3.4, "height_Å": 3.9, "bonds_to_the_face": {"N–Si": {"mean_Å": 1.7}}, "hydrogen_bonds": {"the face's O–H to its N": {"for_each_molecule": 0.2, "mean_Å": 1.78}, "its N–H to the face's O": {"for_each_molecule": 0.2, "mean_Å": 2.17}}, "share_of_the_face_hidden_from_above": 0.81, "widest_opening_from_above_Å": 3.2, "widest_opening_with_one_missing_Å": 4.3, "energy_of_adding_the_first_eV": {"r²SCAN+rVV10": 0.11, "rev-vdW-DF2": 0.12, "optB88-vdW": -0.07, "HSE06-D3(BJ)": -0.05, "ωB97M-V": 0.0, "spread": "0.19 eV (173%)"}, "notes_on_the_results": {"doubts": ["By r²SCAN+rVV10 this form wouldn't be taken up in 100 s at 100 Pa and then stay for a second, between 100 and 300 °C, so the layer may not form.", "At 200 °C, with the inhibitor at 100 Pa and what it gives off at 0.1 Pa, this layer's free energy is about 0.4 eV a cell above that of a layer of 1 molecule, by r²SCAN+rVV10 and a lone molecule's thermal terms. So it would fill only with more of the inhibitor, or less of that gas."]}}}, "precursor_on_a_full_layer": {"Ru(0001)": {"cell": "1.57 nm², with 139 atoms in the slab and its layer, 2×2 k-points and a cutoff of 510 eV", "not_searched": ["No further reaction was searched, since in the learned potential the precursor reacts freely with the face itself."], "whole_molecule": {"held_by": "bonding of its Al to the face's Ru, bonding of its Cl to the face's Ru and hydrogen bonding of its Cl to an inhibitor's H", "shortest_distances_Å": {"its Cl to the face's Ru": 2.54, "its Al to the face's Ru": 2.46}, "height_of_its_Al_above_the_undisturbed_layer's_highest_heavy_atom_Å": 0.0, "bader_charge_of_the_bound_molecule_e": -0.1, "binding_energy_eV": {"r²SCAN+rVV10": -2.71, "rev-vdW-DF2": -2.47, "optB88-vdW": -2.46, "spread": "0.25 eV (9%)"}, "vibrations": "estimated", "desorption": {"log10_prefactor_per_second_at_250_C": 17.1, "log10_rate_constant_per_second": {"r²SCAN+rVV10": [-14.6, -8.5, -4.4], "rev-vdW-DF2": [-11.7, -6.2, -2.5], "optB88-vdW": [-11.6, -6.1, -2.4], "spread": [3.0, 2.4, 2.0]}}}, "fastest_reaction_by_r²SCAN+rVV10_at_250_C": {"equation": "AlCl₃ → AlCl₂* + Cl*", "doubts": ["Some of these results are doubtful; see the notes after them."], "sort": "scission of its Al–Cl bond", "lengths_at_its_top_Å": {"Al–Cl, parting": 2.81}, "barrier_eV": {"r²SCAN+rVV10": 0.16, "rev-vdW-DF2": 0.13, "optB88-vdW": 0.15, "spread": "0.03 eV (19%)"}, "top_eV": {"r²SCAN+rVV10": -2.56, "rev-vdW-DF2": -2.35, "optB88-vdW": -2.3, "spread": "0.26 eV (10%)"}, "reaction_energy_eV": {"r²SCAN+rVV10": -3.8, "rev-vdW-DF2": -3.38, "optB88-vdW": -3.33, "spread": "0.47 eV (12%)"}, "vibrations": "from the clean face and estimated", "log10_prefactor_per_second_at_250_C": 13.1, "notes_on_the_results": {"doubts": ["Its saddle wasn't followed down to the reactants and the products."]}}, "log10_rate_of_the_fastest_reaction_per_site_per_second": {"r²SCAN+rVV10": [4.3, 4.3, 4.3], "rev-vdW-DF2": [4.3, 4.3, 4.3], "optB88-vdW": [4.3, 4.3, 4.3], "spread": [0.0, 0.0, 0.0]}, "other_reactions": [{"equation": "AlCl₃ → its products* (Al–Cl parted)", "doubts": ["Some of these results are doubtful; see the notes after them."], "r²SCAN+rVV10": {"reaction_energy_eV": -2.38}, "notes_on_the_results": {"doubts": ["No barrier was found.", "At 250 °C its product mostly falls back.", "That nothing hinders its way from the gas is the learned potential's finding alone."]}}]}, "SiO₂": "It wasn't calculated, since this layer isn't shown to stay at any of these temperatures, by any of the methods."}, "precursor_on_a_layer_with_one_molecule_missing": {"Ru(0001)": {"cell": "1.57 nm², with 126 atoms in the slab and its layer, 2×2 k-points and a cutoff of 510 eV", "not_searched": ["No further reaction was searched, since in the learned potential the precursor reacts freely with the face itself."], "whole_molecule": {"held_by": "bonding of its Al to the face's Ru and bonding of its Cl to the face's Ru", "shortest_distances_Å": {"its Cl to the face's Ru": 2.49, "its Al to the face's Ru": 2.46}, "height_of_its_Al_above_the_undisturbed_layer's_highest_heavy_atom_Å": 0.0, "bader_charge_of_the_bound_molecule_e": -0.04, "binding_energy_eV": {"r²SCAN+rVV10": -2.82, "rev-vdW-DF2": -2.47, "optB88-vdW": -2.48, "spread": "0.35 eV (12%)"}, "vibrations": "estimated", "desorption": {"log10_prefactor_per_second_at_250_C": 17.1, "log10_rate_constant_per_second": {"r²SCAN+rVV10": [-15.9, -9.6, -5.3], "rev-vdW-DF2": [-11.7, -6.2, -2.5], "optB88-vdW": [-11.8, -6.3, -2.5], "spread": [4.2, 3.4, 2.8]}}}, "fastest_reaction_by_r²SCAN+rVV10_at_250_C": {"equation": "AlCl₃ → its products* (Al–Cl parted)", "doubts": ["Some of these results are doubtful; see the notes after them."], "sort": "the reaction of a pose as DFT relaxed it", "reaction_energy_eV": {"r²SCAN+rVV10": -3.11, "rev-vdW-DF2": -2.76, "optB88-vdW": -2.69, "spread": "0.42 eV (14%)"}, "vibrations": "estimated", "notes_on_the_results": {"doubts": ["No barrier was found on the path to its product, so its rate is an upper limit.", "That nothing hinders its way from the gas is the learned potential's finding alone."]}}, "log10_rate_of_the_fastest_reaction_per_site_per_second": {"r²SCAN+rVV10": [4.3, 4.3, 4.3], "rev-vdW-DF2": [4.3, 4.3, 4.3], "optB88-vdW": [4.3, 4.3, 4.3], "spread": [0.0, 0.0, 0.0]}, "other_reactions": [{"equation": "AlCl₃ → AlCl₂* + Cl*", "r²SCAN+rVV10": {"top_eV": -2.79, "reaction_energy_eV": -3.21}, "notes_on_the_results": {"doubts": ["At 250 °C its product mostly falls back."]}}]}, "SiO₂": "It wasn't calculated, since this layer isn't shown to stay at any of these temperatures, by any of the methods."}, "comparison": {"about": "These are calculated steps on ideal slabs, and no forecast of whether or where a film grows, even where the methods agree. A rule that we built on such steps called 22 of 50 published cases of selective deposition rightly (44%), where always saying “no selectivity” gets 25. What follows comes from the same states as the rates above. The precursor's uptake is how often an empty site gains it for at least a second. Where the bound molecule stays that long, every collision is assumed to count, less any that a calculated saddle before that state turns back. Otherwise it's the collisions times the chance of its likeliest reaction that leaves its central atom there. It has a range where a product can fall back or carry that atom off, or where the whole molecule, if it ignored its neighbours, would fill most sites but leaves within a second, as the further step that uses that state up takes a second or no time. Where r²SCAN+rVV10 has a by-product leave within that second, its calculated exit is the further step, and gives no range. By our own criterion the inhibitor stays where a lone molecule takes the layer's form within 100 s at 100 Pa, and then can't return to the gas within a second. A form that loses an H to a metal, or an acidic one to a bare metallic nitride's N or a metal's adsorbed O (whose hop to the metal is assumed), stays instead unless it's over 0.2 eV uphill in free energy, with that H adsorbed or gone as H₂ at 0.1 Pa, and always where we lack the H's energy. The layer is then taken to be complete, unless heat removes one of its molecules, or takes one over the top of a scission on a metal (other than a β hydrogen's), within a second, which may only thin it, and the precursor then has no rate. Nor has it where a form that wouldn't last crosses such a top, or loses one of two fragments other than H, sooner than it returns to the gas. Otherwise, where no form stays the surface is taken to be clean, though a few molecules may still break there, and where only another form does, whose layer wasn't calculated, the precursor has no rate. A layer is full by our own cut-off on what a further molecule gains, and a missing molecule's site is as it was before the inhibitor came. Further bonds, cross-links and reactions of a molecule's leftover ligands are left out, and only a few sorts of loss were searched. A form that has given off a by-product is assumed not to return, though on a hydroxylated oxide it might, by taking a neighbouring OH's proton.", "the_inhibitor's_fate": {"Ru(0001)": {"note": "These leave out its decomposition, which has no calculated rate.", "r²SCAN+rVV10": ["stays unless it decomposes", "stays unless it decomposes", "stays unless it decomposes"], "rev-vdW-DF2": ["stays unless it decomposes", "stays unless it decomposes", "stays unless it decomposes"], "optB88-vdW": ["stays unless it decomposes", "stays unless it decomposes", "stays unless it decomposes"]}, "SiO₂": {"r²SCAN+rVV10": ["reacts too slowly to stay", "reacts too slowly to stay", "reacts too slowly to stay"], "rev-vdW-DF2": ["reacts too slowly to stay", "reacts too slowly to stay", "reacts too slowly to stay"], "optB88-vdW": ["reacts too slowly to stay", "reacts too slowly to stay", "reacts too slowly to stay"], "HSE06-D3(BJ)": ["reacts too slowly to stay", "reacts too slowly to stay", "reacts too slowly to stay"], "ωB97M-V": ["reacts too slowly to stay", "reacts too slowly to stay", "reacts too slowly to stay"]}}, "log10_of_the_precursor's_uptake_on_Ru(0001)_over_that_on_SiO₂": {"without the inhibitor": {"r²SCAN+rVV10": [0.0, 0.0, 0.0], "rev-vdW-DF2": [0.0, 0.0, 0.0], "optB88-vdW": [0.0, 0.0, 0.0], "spread": [0.0, 0.0, 0.0]}}, "at_250_C": {"the inhibitor": "By r²SCAN+rVV10, on Ru(0001) the inhibitor stays unless it decomposes, and on SiO₂ it reacts too slowly to stay. On Ru(0001) one more molecule would still lower the free energy, by about 0.2 eV, so a real layer may be denser, and may block better. On Ru(0001) no rate is given for the layer's loss by heat. On SiO₂ the inhibitor would react in about 10^4.9 s, so a longer dose or a slightly lower barrier would leave some of it. On SiO₂ the inhibitor's own barrier is rough, as its top is no saddle.", "without the inhibitor": "By r²SCAN+rVV10, on Ru(0001) the precursor binds by 2.6 eV and stays, and is assumed to be taken up at every collision, which is an upper limit, as any barrier on its way in is left out. On SiO₂ the precursor binds by 1.9 eV and stays, and is assumed to be taken up at every collision, which is an upper limit, as any barrier on its way in is left out. Its calculated uptake is within tenfold on the two by all 3 methods. It's over 1 s⁻¹ on both by all 3 methods."}}, "run_times": {"about": "Measured hours of all the calculations that this pair draws on, most of which other records share. A card is a GPU.", "programs": ["dft", "dft", "PET-MAD-S 1.6.0", "simple-dftd3 1.7"], "r²SCAN+rVV10": {"core_hours": 983.62}, "rev-vdW-DF2": {"core_hours": 154.78}, "optB88-vdW": {"core_hours": 144.82}, "HSE06-D3(BJ)": {"core_hours": 14.99, "card_hours": 0.09}, "ωB97M-V": {"core_hours": 40.43, "card_hours": 0.16}, "searches, and other runs": {"core_hours": 326.36, "card_hours": 0.21}}}